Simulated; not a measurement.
{"formula": "Ta3CoRu2", "space_group": "Cmmm", "property": "magnetic ground state among collinear orders", "method": {"name": "r²SCAN", "program": "dft", "known_error": "On metals of V to Ni other than oxides and halides in our tests, it told rightly whether a magnet has a net moment or is an antiferromagnet in 82 of 96, made strong magnets' net moments 14% too large on average, and gave moments to 13 of 22 that have no magnetic order. Its competing phases and elements may have used any of our builds. Put on one zero, their energies agreed within 0.13 meV per atom in nine of ten, but about one magnetic run in fifty ended in another state."}, "notes": ["The moments are spins alone, and a site's is that within a sphere whose radius is about 0.4 of its atom's shortest bond.", "A label such as Ru3 counts that element's sites, in the structure's order.", "The values with spin–orbit coupling rest on a further run, with no atom moved and the spins started along c. All the others leave it out.", "r²SCAN puts the magnetic metals Cr, Fe and Co too low in energy beside many of their compounds, so one that has been made can seem unstable, most of all where that element is among its competing phases.", "Plain r²SCAN's moments in the antiferromagnetic metals that we tested were about right where the measured ones are large, but 1 to 2 μB too high where those are about 2 μB or less. Plain r²SCAN also gives moments, small or large, to many metals that have no magnetic order."], "caution": "Some of these results are doubtful; see the notes after them.", "values": {"magnetic_order": "antiferromagnetic", "kind_of_order_is_decided_in_this_method": false, "net_moment_μB_per_formula_unit": 0.0, "site_moments_μB": {"Co": [1.66, -1.66], "Ru3": [0.16, -0.16]}, "with_spin_orbit": {"sizes_of_spin_moments_μB": {"Co": 1.66, "Ru": {"from": 0.0, "to": 0.15}}}, "without_it_on_the_same_k_points": {"sizes_of_spin_moments_μB": {"Co": 1.66, "Ru": {"from": 0.0, "to": 0.16}}}, "list_of_orders": [{"order": "parallel spins", "energy_meV_per_magnetic_atom": 0}, {"order": "the ground state's order (spins opposed in all of the Co–Co pairs at 3.16 Å, all at 4.37 Å, none at 4.42 Å and none at 6.28 Å)", "energy_meV_per_magnetic_atom": 2.1}, {"order": "spins opposed in none of the Co–Co pairs at 3.16 Å, all at 4.37 Å, none at 4.42 Å and none at 6.28 Å", "energy_meV_per_magnetic_atom": 5.8}, {"order": "spins opposed in all of the Co–Co pairs at 3.16 Å, all at 4.37 Å, none at 4.42 Å and all at 6.28 Å", "energy_meV_per_magnetic_atom": 6.2}]}, "structure": {"cell": {"a": 4.413, "b": 13.314, "c": 6.248}, "sites": [["Ta", "4k", 0, 0, 0.2493], ["Ta", "8n", 0, 0.3279, 0.2391], ["Co", "4i", 0, 0.1592, 0], ["Ru", "2b", 0.5, 0, 0], ["Ru", "2c", 0.5, 0, 0.5], ["Ru", "4j", 0, 0.1638, 0.5]], "relaxed_in": "r²SCAN", "starting_structure": "a calculated one from the Alexandria database"}, "ground_state": {"method": "r²SCAN", "program": "dft", "energy_above_hull_meV_per_atom": 59}, "notes_on_the_results": {"notes": ["By their coarse meshes of k-points, the list's energies can be several meV off.", "The magnetic order is undecided, since the lowest states are too close to rank with confidence. One of them has a net moment of 2.7 μB per formula unit, and the values are for another. Spins are opposed in all of the Co–Co pairs at 3.27 Å and in all at 4.24 Å. The spins form alternating (010) layers, 2.4 to 4.2 Å apart.", "This is the lowest state found from 15 collinear starts. The list's distances and energies, per Co, are from rougher runs with fewer k-points, on the structure relaxed from parallel spins. With the two compared states relaxed and with the full k-points, this state lies 3.3 meV per Co below parallel spins. The list leaves out further states, from +6.3 up."]}}